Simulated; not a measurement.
{"formula": "Rb2CuV2O4(PO4)2", "space_group": "P2_1/c", "property": "Bader charges", "method": {"name": "r²SCAN+U (U = 3 eV on Cu and 1 eV on V), with Bader's analysis of the density", "program": "our DFT code", "known_error": "In our tests on over 100 crystals, our DFT code's and VASP's mean charges of an element differed by 0.01 e in the median, and by about 0.3 e at most, in perchlorates, where our DFT code's match a calculation with all the electrons."}, "notes": ["Sites are numbered by element in the order of the structure's list, and are given only where an element's atoms differ by 0.05 e or more.", "A Bader charge is not an oxidation state: in a salt it's usually smaller, and in an alloy it also counts how the atoms share the space.", "Our own script averages the atoms' charges, and gives any maximum of the density on a bond between two like atoms of a non-metal or metalloid to those atoms.", "The remaining notes are on the crystal's structure and ground state.", "In our tests on ten oxides and oxychlorides of divalent Cu, the gap in r²SCAN with a U missed measured ones by 0.4 eV on average, and was from 1.0 too narrow to 0.4 too wide.", "r²SCAN+U can choose the wrong magnetic order, or give one to a crystal that really has none."], "caution": "The crystal's structure or ground state is in some doubt; see the notes after the results.", "values": {"mean_charges_e": {"Rb": 0.91, "Cu": 1.29, "V": 2.28, "P": 3.88, "O": -1.29}, "charges_of_unlike_sites_e": {"O1": -0.89, "O2": -1.49, "O3": -1.47, "O4": -0.9, "O5": -1.5, "O6": -1.47}, "mean_basin_volumes_Å3": {"Rb": 26.1, "Cu": 11.1, "V": 7.3, "P": 2.7, "O": 15.6}}, "structure": {"cell": {"a": 4.969, "b": 11.418, "c": 9.554, "beta": 94.47}, "sites": [["Rb", "4e", 0.0707, 0.1333, 0.3922], ["Cu", "2a", 0, 0, 0], ["V", "4e", 0.445, 0.6105, 0.7532], ["P", "4e", 0.4878, 0.6407, 0.4222], ["O", "4e", 0.1283, 0.6203, 0.7801], ["O", "4e", 0.1871, 0.6149, 0.3968], ["O", "4e", 0.3379, 0.0333, 0.1159], ["O", "4e", 0.4069, 0.0185, 0.637], ["O", "4e", 0.4307, 0.1711, 0.9229], ["O", "4e", 0.429, 0.243, 0.169]], "relaxed_in": "r²SCAN+U (U = 3 eV on Cu and 1 eV on V)", "starting_structure": "a measured one from the Crystallography Open Database"}, "ground_state": {"method": "r²SCAN+U", "program": "our DFT code", "energy_above_hull_meV_per_atom": 0, "magnetic_order": "ferromagnetic", "kind_of_order_is_decided_in_this_method": false}, "notes_on_the_results": {"notes": ["The remaining notes are on the crystal's structure and ground state.", "The magnetic order is undecided, since the lowest states are too close to rank with confidence."]}, "run_times": {"this_property": ["Our DFT code, r²SCAN+U single point with Bader charges (38 atoms, 96 k-points, spin-polarised): 1.9 min on 16 vCPUs (AMD EPYC)."]}}